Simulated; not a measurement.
{"formula": "C2H8Br2N2Zn", "space_group": "Ima2", "property": "orbital make-up of the electronic states", "method": {"name": "r²SCAN+rVV10, with Löwdin's projections of the states", "program": "our DFT code", "known_error": "In our tests on 61 crystals, our DFT code and VASP agreed within 0.05 eV on a centre and 1 point on a share nine times in ten, but another choice of orbitals often changes a share by 10 to 60% of itself, and typically moves a centre by 0.1 eV, or by 0.3 for an early metal's d and 0.7 for a metal's p."}, "notes": ["Our DFT code projects the states on free atoms' orbitals, made orthogonal by Löwdin's method, and our own script averages over energy, so counts and shares are approximate.", "A shell's centre is the mean energy of the middle 80% of its filled states, over all its element's atoms, and its marks are the means around their 10% and 90% points. Its count includes its share of the bonds, so a formally empty shell has one too.", "What a shell has below the lowest energy that is counted, as in the 2s bands of N, O and F, is left out, so its count can be short.", "In our tests against measurement (in arXiv:1505.05245 and arXiv:2007.11150), r²SCAN put the d states of Zn and Cd 1.6 to 3.2 eV too high.", "Energies are from the valence-band top, and states are counted down to −12 eV, or −17 for Zn 3d. A shell may have gaps between its marks, so its centre is a mean and needn't be a level. Weight in a distant band can pull a mark far out, and the centre too.", "The shares of the highest filled and the lowest empty state are means over any states that are degenerate with them. Those within 0.3 eV can differ, since a flatter band nearby can outweigh that state.", "These states are calculated without spin–orbit coupling, which would split Br 4p.", "The remaining notes are on the crystal's structure and ground state.", "The gap in r²SCAN+rVV10 is typically 20 to 30% too narrow, by our tests."], "caution": "Some of these results are doubtful; see the notes after them.", "values": {"filled_shells": {"N 2p": {"electrons_per_atom": 4.1, "centre_eV": -5.41, "lower_mark_eV": -8.5, "upper_mark_eV": -1.4}, "H 1s": {"electrons_per_atom": 0.6, "centre_eV": -5.53, "lower_mark_eV": -9.6, "upper_mark_eV": -2.8}, "Zn 3d": {"electrons_per_atom": 10.0, "centre_eV": -5.1, "lower_mark_eV": -5.7, "upper_mark_eV": -3.7}, "C 2p": {"electrons_per_atom": 2.9, "centre_eV": -5.09, "lower_mark_eV": -8.4, "upper_mark_eV": -2.4}, "Br 4p": {"electrons_per_atom": 5.7, "centre_eV": -1.05, "lower_mark_eV": -2.8, "upper_mark_eV": -0.3}}, "shares_within_0.3_eV_of_the_valence_band_top_percent": {"Br 4p": 89, "N 2p": 5, "Zn 3d": 2, "C 2p": 1, "the rest": 2}, "shares_within_0.3_eV_of_the_conduction_band_bottom_percent": {"H 1s": 21, "C 2p": 7, "Br 4p": 6, "N 2p": 3, "the rest": 63}, "shares_of_the_highest_filled_state_percent": {"Br 4p": 96, "Zn 3d": 3, "the rest": 1}, "shares_of_the_lowest_empty_state_percent": {"H 1s": 22, "C 2p": 7, "Br 4p": 5, "N 2p": 3, "the rest": 63}}, "structure": {"cell": {"a": 19.025, "b": 7.13, "c": 9.848}, "sites": [["N", "8c", 0.0787, 0.1131, 0], ["N", "8c", 0.1678, 0.5864, 0.0394], ["H", "8c", 0.0438, 0.1081, 0.4896], ["H", "8c", 0.0663, 0.0953, 0.1001], ["H", "8c", 0.1077, 0.169, 0.3681], ["H", "8c", 0.1244, 0.0406, 0.9834], ["H", "8c", 0.1244, 0.6662, 0.0583], ["H", "8c", 0.1347, 0.1232, 0.6731], ["H", "8c", 0.1803, 0.6023, 0.939], ["H", "8c", 0.1974, 0.1965, 0.5535], ["Zn", "4a", 0, 0, 0.8855], ["Zn", "4b", 0.25, 0.68, 0.1544], ["C", "8c", 0.0926, 0.1854, 0.4745], ["C", "8c", 0.1502, 0.1117, 0.5665], ["Br", "4b", 0.25, -0.0048, 0.8642], ["Br", "4b", 0.25, 0.5027, 0.7292], ["Br", "8c", 0.046, 0.753, 0.2526]], "relaxed_in": "r²SCAN+rVV10", "starting_structure": "a measured one from the Crystallography Open Database"}, "ground_state": {"method": "r²SCAN+rVV10", "program": "our DFT code", "energy_above_hull_meV_per_atom": 73, "magnetic_order": "none"}, "notes_on_the_results": {"notes": ["The rest of the states lies in shells that aren't named, such as most elements' outer s, or in no orbital, as between the atoms. At the conduction-band bottom it is so large that the named shells are a poor description. Most metals' empty p shells aren't projected on, so their neighbours' counts and shares take in part of that weight."]}, "run_times": {"this_property": ["Our DFT code, r²SCAN+rVV10 single point with density of states (60 atoms, 4×4×4 k-mesh, 9×9×9 k-mesh for the density of states): 3.8 min on 16 vCPUs (AMD EPYC)."]}}